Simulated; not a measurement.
{"formula": "Sc3AlO", "space_group": "Pm-3m", "property": "optical response and colour of a metal", "method": {"name": "r²SCAN", "program": "dft", "known_error": "In our tests on 21 metals, its reflectance near 633 nm missed the measured one by 4 percentage points in the median, but by 19 to 28 in copper, TiN and AuAl₂, and in an earlier test by 38 in VN."}, "notes": ["The spectrum is that of independent particles, without local fields or spin–orbit coupling. The free electrons' damping isn't calculated, but taken as 0.1 eV. The transitions between bands are smeared by 0.1 eV, and their lifetimes, which would smooth peaks and dips, are left out.", "A reflectance is a flat surface's at normal incidence, and the colour is that of its mirror reflection in daylight. They and ε are means over polarisations. The film is free-standing and has that mean ε, and the sunlight is AM1.5G. The sphere is far smaller than the wavelength, and a value for a range is a mean over photon energy.", "The lowest plasmon is taken as the first energy at which ε₁ rises through zero with an ε₂ under 2, or under 5 if that zero is sharp. The strongest peak of energy loss can lie far higher."], "structure": {"cell": {"a": 4.371}, "sites": [["Sc", "3c", 0, 0.5, 0.5], ["Al", "1a", 0, 0, 0], ["O", "1b", 0.5, 0.5, 0.5]], "relaxed_in": "r²SCAN", "starting_structure": "a calculated one, made by putting other elements into a structure from the Materials Project or the Crystallography Open Database and relaxing it with the learned potential PET-OMat"}, "values": {"unscreened_plasma_energy_of_free_electrons_eV": 3.72, "lowest_plasmon_eV": 4.66, "interband_onset_eV": null, "width_of_clear_window_above_plasmon_eV": 0.0, "reflectance_percent": {"450 nm": 55, "550 nm": 60, "633 nm": 57, "650 nm": 59}, "permittivity_at_633_nm": {"ε1": 2.0, "ε2": 27}, "interband_ε2": {"0.5 eV": 0.1, "0.75 eV": 7.3, "1 eV": 13, "1.25 eV": 13, "1.5 eV": 15, "2 eV": 26, "3 eV": 11, "5 eV": 6.9}, "colour_CIELAB": {"L*": 81, "a*": -3, "b*": 3, "C*": 4}, "sunlight_absorbed_by_an_opaque_piece_percent": 48, "daylight_through_a_10_nm_film_percent": 18, "absorption_of_a_small_sphere_in_water_um2_per_um3": {"400 to 700 nm": 16, "700 to 1350 nm": 3.8}, "mean_interband_ε2_from_800_to_2500_nm": 10}, "ground_state": {"method": "r²SCAN", "program": "dft", "energy_above_hull_meV_per_atom": 0, "magnetic_order": "none"}, "notes_on_the_results": {"notes": ["The mean ε₁ first rises through zero at 0.69 eV, but with an ε₂ of 8.2 that is too damped to count as a plasmon. The lowest zero that is sharp, or has little loss, is the plasmon at 4.66 eV.", "Up to 8 eV, the mean ε₂ of the transitions between bands has local peaks of 34 at 1.8 eV, 10 at 3.9 eV and 7.1 at 5.5 eV. It is already over 1 at 0.3 eV, the lowest energy that is looked at, so no onset is given. But it falls under 1 higher up. Counting only energies below 5 eV, it stays there longest from 0.31 eV, and that stretch ends at 0.60 eV. It is over 1 at the plasmon, so no clear window, in which it would stay under 1, opens there.", "Between 0.5 and 5 eV, a small sphere of it in water absorbs with its most prominent peak at 4.52 eV, where its cross-section for each volume is 86 μm² per μm³ and ε is −1.5 + 4.9i. The sphere's plasmon needs ε₁ near −3.5 and a small ε₂."]}, "run_times": {"this_property": ["r²SCAN single point with independent-particle optics (5 atoms, 686 k-points, 41 empty bands): 46 s on 4 vCPUs (AMD EPYC)."]}}